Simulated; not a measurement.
{"formula": "InSb2Se4Br", "space_group": "C2/m", "property": "relaxed structure and formation energy", "method": {"name": "r²SCAN+rVV10", "program": "dft", "known_error": "On layered crystals in our tests, it missed measured formation enthalpies by 0.08 eV per atom and volumes by 1.9% on average. Its competing phases and elements may have used any of our builds. Put on one zero, their energies agreed within 0.13 meV per atom in nine of ten, but about one magnetic run in fifty ended in another state."}, "notes": ["A learned potential took the relaxation's first steps, and DFT finished it. No distortion of lower symmetry was looked for, except any that an order of spins or orbitals brings, so the crystal may be unstable against one.", "The values with spin–orbit coupling rest on a further run, with no atom moved. All the others leave it out.", "The hull is built from a list of measured and predicted phases of these elements, in the same method. Most of those were relaxed by a learned potential and then loosely by DFT, which in a few left the potential's cell as it was.", "A label such as Sb1 counts that element's sites, in the structure's order.", "Our list of phases has no other structure of this formula, so none was compared.", "The gap in r²SCAN+rVV10 is typically 20 to 30% too narrow, by our tests."], "structure": {"cell": {"a": 20.929, "b": 4.005, "c": 12.056, "beta": 118.65}, "sites": [["In", "4i", 0.1636, 0, 0.4394], ["Sb", "4i", 0.2038, 0, 0.0933], ["Sb", "4i", 0.4523, 0, 0.2222], ["Se", "4i", 0.0381, 0, 0.2162], ["Se", "4i", 0.1798, 0, 0.8594], ["Se", "4i", 0.2877, 0, 0.6556], ["Se", "4i", 0.4015, 0, 0.9768], ["Br", "4i", 0.395, 0, 0.4669]], "relaxed_in": "r²SCAN+rVV10", "before_relaxation": {"source": "a measured one from the Crystallography Open Database", "space_group": "C2/m", "cell": {"a": 20.772, "b": 4.002, "c": 11.939, "beta": 118.14}, "sites": [["In", "4i", 0.1627, 0, 0.44], ["Sb", "4i", 0.2023, 0, 0.092], ["Sb", "4i", 0.4529, 0, 0.2226], ["Se", "4i", 0.0384, 0, 0.2147], ["Se", "4i", 0.1798, 0, 0.859], ["Se", "4i", 0.2879, 0, 0.6554], ["Se", "4i", 0.4028, 0, 0.9772], ["Br", "4i", 0.3956, 0, 0.4654]]}}, "values": {"formation_energy_eV_per_atom": -0.506, "energy_above_hull_meV_per_atom": 0, "cohesive_energy_eV_per_atom": 3.07, "band_gap_eV": 1.27, "gap_is_direct": false, "least_direct_gap_eV": 1.36, "density_g_per_cm3": 5.65, "volume_Å3_per_atom": 27.71, "magnetic_order": "none", "formation_energy_with_spin_orbit_eV_per_atom": -0.5, "band_gap_with_spin_orbit_eV": 1.21, "least_direct_gap_with_spin_orbit_eV": 1.29, "dimensions_of_bonding": 2, "is_polar": false, "nearest_neighbours_Å": {"Sb–Se": 2.62, "In–Se": 2.66, "In–Br": 2.85}, "neighbours": {"In": "4 Se (1 at 2.66, 1 at 2.71 and 2 at 2.73 Å) and 2 Br at 2.85 Å [InSe₄Br₂ octahedron, angles 88 to 94°]", "Sb1": "5 Se (1 at 2.62, 2 at 2.79 and 2 at 2.99 Å) [SbSe₅ square pyramid; 2 more Se at 3.56 Å]", "Sb2": "5 Se (1 at 2.62, 2 at 2.71 and 2 at 3.16 Å)", "Se1": "1 In at 2.71 Å and 2 Sb at 2.71 Å", "Se2": "5 Sb (1 at 2.62, 2 at 2.99 and 2 at 3.16 Å)", "Se3": "3 In (1 at 2.66 and 2 at 2.73 Å)", "Se4": "3 Sb (1 at 2.62 and 2 at 2.79 Å)", "Br": "2 In at 2.85 Å (89° apart)"}, "shortest_distances_of_other_pairs_Å": {"In–In": 3.76}, "lowest_mixture_of_other_formulas": [{"formula": "Sb2Se3", "space_group": "Pnma", "share_of_atoms": 0.625, "formation_energy_eV_per_atom": -0.289, "structure_is_from": "the Materials Project"}, {"formula": "InSeBr", "space_group": "P2_1/c", "share_of_atoms": 0.375, "formation_energy_eV_per_atom": -0.847, "structure_is_by_analogy": true}], "energy_above_that_mixture_meV_per_atom": -8}, "measured": ["Measured at an unlisted temperature: a = 20.772 Å, b = 4.002 Å, c = 11.939 Å and β = 118.14° (Wang and Hwu, Chemistry of Materials, 2007; COD 4001461). The relaxed volume is 1.3% larger. In the measured cell, the relaxed fractional coordinates put every atom within 0.03 Å of its measured place.", "Measured: band gap 1.35 eV (UV-vis diffuse reflectance).", "Measured: volume 27.35 Å³/atom (293 K, diffraction)."], "notes_on_the_results": {"notes": ["Through its 4 Se and 2 Br, In shares edges with 4 In, and corners with 2 Sb. Through its 5 Se, Sb1 shares edges with 7 Sb, and corners with 2 Sb (Sb–Se–Sb 174°). Through its 5 Se, Sb2 shares edges with 5 Sb, and corners with 2 In and 2 Sb (Sb–Se–Sb 174°).", "The strongest bonds, judged by their lengths, form layers, and the shortest contact between those is Se–Se at 3.44 Å.", "The formation energy is relative to fcc In, rhombohedral Sb, trigonal Se and solid Br₂.", "The relaxed crystal is itself among the listed phases, one from the Materials Project, and the Materials Project or the COD lists a sample in its space group.", "No moments survive from a start with parallel spins.", "The band gap is indirect, from a point near k = (0.52, 0, 0.04) to a point near k = (0.67, 0, −0.5). At their nearest, the two edges' k-points lie 0.30 Å⁻¹ apart. The least direct gap lies at a point near k = (0.52, 0, 0.04). Here k is in the reciprocal axes of the conventional cell."]}, "run_times": {"relaxation_and_ground_state": ["r²SCAN+rVV10 single point (16 atoms, 24 k-points, spin-polarised): 10 s on 16 vCPUs (Intel Xeon).", "r²SCAN+rVV10 single point (16 atoms, 24 k-points): 8 s on 4 vCPUs (AMD EPYC).", "r²SCAN+rVV10 relaxation, 2 runs (16 atoms): 16 s (24 k-points, 10 steps) and 46 s (81 k-points, 6 steps) on 16 vCPUs.", "r²SCAN+rVV10 single point with band energies, 2 runs (16 atoms, 24 k-points): 8 s (bands at 33 k-points) and 12 s (bands at 65 k-points) on 16 vCPUs (AMD EPYC).", "r²SCAN+rVV10+SOC single point with band energies (16 atoms, 24 k-points, bands at 12 k-points): 29 s on 16 vCPUs (AMD EPYC).", "Together these used 33 vCPU-minutes."]}}